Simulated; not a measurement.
{"material": "A free film of non-polar orthorhombic (Pbcn) HfO2 with (100) faces, 6 layers of cations thick, at its crystal's own lattice, with 1 × (O replaced by NH) on each face of the cell", "series": ["A free film of non-polar orthorhombic (Pbcn) HfO2 with (100) faces, 6 layers of cations thick, at its crystal's own lattice, with both faces ended alike. What changes is the ending.", "A free film of HfO2 with faces that come from the fluorite cube's {100}, 6 layers of cations thick, at its crystal's own lattice, with 1 × (O replaced by NH) on each face of the cell. What changes is the phase and its face.", "A free film of a compound in the phase non-polar orthorhombic (Pbcn) with (100) faces, 6 layers of cations thick, at its crystal's own lattice, with 1 × (O replaced by NH) on each face of the cell. What changes is the compound."], "method": "Plane-wave PAW DFT in VASP 6.6.1, with static nuclei and a 600 eV cutoff, on a neutral periodic film of Hf12O22N2H2 with 14 Å of vacuum and a dipole correction. It was cut from the crystal's r²SCAN+rVV10 structure (indexed on a cell of 4.899, 5.708 and 5.204 Å at 90.0°, 90.0° and 90.0°), with a face of 5.204 × 5.708 Å at 90.0°. Energies are on a 2×2 k-mesh that is shifted off Γ. Levels are on a 2×2 one with Γ, which can miss a band's edge, and so are HSE06's energies, as differences from r²SCAN+rVV10's. One-shot HSE06 is HSE06's energy and levels on r²SCAN+rVV10's orbitals, without self-consistency. There is no vibrational energy, substrate or electrode. The learned potential PET-MAD, with an electrostatic term of ours, relaxed 609 arrangements of a face on 2 cuts of the crystal, with the inside held, and then 61 whole films. It also relaxed 12 starts made from the forms that like films take at another thickness or strain, in a smaller cell or in a like compound. With steps from PET-MAD, r²SCAN+rVV10 relaxed 4 structures, and this is the lowest that keeps the phase. The others ended +0.04, +0.05 and -0.48 eV from it. No larger cell was searched, and no other phase unless this film or a like one fell into it. Every atom was free, with no symmetry. The other functionals' values are single points on that structure and on its crystal's. By our own marks, a film keeps its phase if at most a twentieth of its middle layers' bonds break, as few are new, and as vectors they lie within 0.35 Å of the crystal's on average. A bond that moves by over 1.2 Å counts as broken.", "known_errors": ["We have no measured energy for this sort of ending.", "The crystals' ionisation energies in HSE06, one-shot or self-consistent, against 9 from photoemission on oxides and GaN: 7% off on average (our mark is 10%), and 3 are too large in size; the changes between them are 71% off (mark 50%), and 24 of 27 go the right way. This missed our marks.", "A search with twice the effort, from another seed, found a lower form, by over 0.02 J/m², in 3 of 34 films with an ending or moved ions that keep their phase. The largest gain was 0.09 J/m², or 8% of their mean surface energy.", "The records give the forms so found, but a film with no such start may have missed as much.", "With hydrogen on the faces, the levels depend on which of several nearly tied arrangements is lowest. In 33 of our first 94 watered films with several forms, those within 0.1 eV of each other differed by over 0.5 eV in the vacuum's step, and by up to 1.9 eV, or 30% of an ionisation energy.", "In PBEsol, Quantum ESPRESSO's energies for each area differ from VASP's by 1.1% on average, in 82 of our bare films.", "On average over the 348 of our bare HfO2 films that had both, one-shot HSE06 differs from self-consistent HSE06 by 0.3% in the energy for each area, +0.05 eV (+0.6%) in the ionisation energy and +0.13 eV (+2.5%) in the gap.", "Another code, our DFT code, with its own PAW files, puts the polar, antipolar and tetragonal crystals' r²SCAN+rVV10 energies over the monoclinic's within 2.1 meV per cation of VASP's, and within 3.5%."], "doubts": ["Some of these results are doubtful; see the notes after them."], "thickness_at_the_crystal's_density_nm": 1.47, "r²SCAN+rVV10_phase": "Of the 36 bonds that its middle has as cut, it has broken 0, and it has made 0 new. As vectors they lie 0.11 Å from the crystal's. The coordination there is 5.9. So it keeps its phase. It is only metastable, as another film that was found lies 0.48 eV a cell (40 meV per cation) lower in r²SCAN+rVV10, at the same lattice. Of the 36 bonds that that one's middle has as cut, it has broken 4, and it has made 7 new. As vectors they lie 0.78 Å from the crystal's. The coordination there is 6.1. So it has left its phase, as it was cut. Of the compound's crystals that we calculated, each turned and strained to fit, the nearest to its middle is monoclinic (P2₁/c), with the atoms a root-mean-square 0.15 Å off, and the next is non-polar orthorhombic (Pbcn), at 0.32 Å.", "energies": {"about": "The film's energy over that of its crystal and the gases, for the area of its two faces, so it's their mean. The cell takes up 2 NH3 and gives off 2 H2O, as free molecules at 0 K.", "surface_energy_J_per_m2": {"r²SCAN+rVV10": 3.054, "r²SCAN": 2.85, "PBEsol": 2.574, "LDA": 2.839, "one-shot HSE06": 2.645, "HSE06": 2.637, "spread_as_percent_of_the_main_value": 16}, "the_compound's_usual_phase": "monoclinic (P2₁/c)", "the_film's_energy_over_that_phase's_crystal_and_the_gases_meV_per_cation": {"r²SCAN+rVV10": 1064.3, "r²SCAN": 973.5, "PBEsol": 928.7, "LDA": 1062.1, "one-shot HSE06": 882.8, "HSE06": 880.5}, "its_own_crystal's_part_of_that_meV_per_cation": {"r²SCAN+rVV10": 120.4, "r²SCAN": 92.7, "PBEsol": 133.1, "LDA": 184.9, "one-shot HSE06": 65.4, "HSE06": 65.5}, "coverage": "3.37 × (O replaced by NH) per nm²", "energy_of_the_change_from_the_bare_film_eV": {"for": "each (O replaced by NH)", "r²SCAN+rVV10": 1.312, "r²SCAN": 1.362, "PBEsol": 1.193, "LDA": 1.323, "one-shot HSE06": 1.292, "HSE06": 1.292, "methods_agree_on_the_sign": "yes"}}, "r²SCAN+rVV10_stress": {"about": "The film's stress beyond its crystal's, as the mean of its two faces. It's positive where a face would shrink, and x is along the cell's first axis.", "surface_stress_N_per_m": {"xx": 0.67, "yy": 6.34, "xy": 0.3}}, "levels_eV": {"the_top's_vacuum_over_the_bottom's": {"r²SCAN+rVV10": 0.0, "r²SCAN": 0.0, "PBEsol": 0.0, "LDA": 0.0, "HSE06": 0.0}, "about_the_edges": "Against the vacuum beside each face. The film's own edges are its last filled and first empty levels, wherever in the film they lie. The crystal's edges are those of the bulk, placed by the mean potential at the middle layers' cations, so they leave out surface states and confinement.", "the_film's_own_edges": {"r²SCAN+rVV10": {"top": {"ionisation_energy": 6.21, "electron_affinity": 2.0}, "bottom": {"ionisation_energy": 6.21, "electron_affinity": 2.0}, "gap": 4.21}, "one-shot HSE06": {"top": {"ionisation_energy": 6.82, "electron_affinity": 1.55}, "bottom": {"ionisation_energy": 6.82, "electron_affinity": 1.55}, "gap": 5.27}, "HSE06": {"top": {"ionisation_energy": 6.85, "electron_affinity": 1.67}, "bottom": {"ionisation_energy": 6.86, "electron_affinity": 1.67}, "gap": 5.18}}, "the_crystal's_edges": {"r²SCAN+rVV10": {"top": {"ionisation_energy": 6.92, "electron_affinity": 1.54}, "bottom": {"ionisation_energy": 6.92, "electron_affinity": 1.54}, "gap": 5.38}, "one-shot HSE06": {"top": {"ionisation_energy": 7.66, "electron_affinity": 1.07}, "bottom": {"ionisation_energy": 7.66, "electron_affinity": 1.07}, "gap": 6.59}, "HSE06": {"top": {"ionisation_energy": 7.67, "electron_affinity": 1.19}, "bottom": {"ionisation_energy": 7.67, "electron_affinity": 1.19}, "gap": 6.48}}, "change_in_the_crystal's_ionisation_energy_from_the_bare_film_as_the_faces'_mean": {"r²SCAN+rVV10": -1.21, "one-shot HSE06": -1.21, "HSE06": -1.2, "methods_agree_on_the_sign": "yes"}}, "r²SCAN+rVV10_structure": {"about": "Coordinations are Hoppe's effective ones, with their weighted bond lengths. An anion's charge is Bader's, with its hydrogens'. A face's anions are those down to 1.2 Å under its outer layer of cations.", "space_group_within_0.05_A": "Pc", "its_cut_leaves_two_like_faces": true, "the_crystal": {"coordination": 5.9, "bond_A": 2.081, "bader_charge_e": 2.67, "anions": ["8 O on 3 cations at 2.09 Å, -1.33 e"]}, "layers_of_cations_from_the_top": {"coordination": [4.7, 5.9, 5.9, 5.9, 5.9, 4.7], "bond_A": [2.056, 2.117, 2.083, 2.083, 2.117, 2.056], "bader_charge_e": [2.54, 2.61, 2.66, 2.66, 2.61, 2.54]}, "spacings_between_them_A": [2.199, 2.492, 2.435, 2.492, 2.199], "their_changes_from_the_crystal's_percent": [-10.2, 1.7, -0.6, 1.7, -10.2], "each_face's_anions_and_any_foreign_ones_inside": {"top": ["1 N on 4 cations at 2.17 Å, -1.74 e", "1 O on 2 cations at 1.99 Å, -1.24 e", "2 O on 3 cations at 2.12 Å, -1.35 e", "1 OH on 1 cation at 1.97 Å, -0.66 e"], "bottom": ["1 N on 4 cations at 2.17 Å, -1.74 e", "1 O on 2 cations at 1.99 Å, -1.24 e", "2 O on 3 cations at 2.12 Å, -1.35 e", "1 OH on 1 cation at 1.97 Å, -0.66 e"]}, "cell_A": [[5.204, 0.0, 0.0], [0.0, 5.708, 0.0], [0.0, 0.0, 31.0]], "fractional_positions": {"H": "0.5796 0.8590 0.7742; 0.5792 0.3582 0.2258", "O": "0.5810 0.8799 0.7436; 0.9696 0.4856 0.7285; 0.4134 0.5817 0.6674; 0.4486 0.0899 0.6570; 0.9241 0.4630 0.6461; 0.5806 0.8763 0.5870; 0.0828 0.1010 0.5838; 0.5703 0.3926 0.5744; 0.0867 0.6207 0.5721; 0.9157 0.3943 0.5041; 0.4258 0.5967 0.5017; 0.4258 0.0967 0.4983; 0.9157 0.8943 0.4959; 0.0867 0.1207 0.4279; 0.5703 0.8926 0.4256; 0.0828 0.6010 0.4162; 0.5806 0.3763 0.4130; 0.9240 0.9630 0.3539; 0.4486 0.5898 0.3430; 0.4134 0.0816 0.3326; 0.9696 0.9855 0.2716; 0.5808 0.3795 0.2564", "Hf": "0.7487 0.7106 0.6960; 0.1603 0.2973 0.6852; 0.2367 0.8119 0.6228; 0.7402 0.1719 0.6166; 0.7450 0.6774 0.5395; 0.2431 0.3219 0.5391; 0.2431 0.8218 0.4610; 0.7450 0.1774 0.4605; 0.7401 0.6719 0.3834; 0.2367 0.3119 0.3772; 0.1603 0.7972 0.3148; 0.7486 0.2106 0.3040", "N": "0.9662 0.9730 0.6662; 0.9662 0.4730 0.3339"}}, "notes_on_the_results": {"doubts": ["Any faces with which it leaves its phase are passed over, so its faces needn't be those that it has at other thicknesses.", "The bare film that its change counts from is only metastable, 0.37 J/m² over one that has left the phase, in r²SCAN+rVV10.", "No barrier towards the lower film was calculated, so this one may only rest on a shoulder on the way there."]}, "run_times": ["a crystal's r²SCAN+rVV10 relaxation in VASP, with steps from PET-MAD, 3 runs (12 to 24 atoms): 415 to 482 s each on 16 vCPUs (AMD EPYC).", "a search of the faces with the learned potential PET-MAD, 6 runs (36 to 38 atoms): 114 to 333 s each on 16 vCPUs (AMD EPYC, Intel Xeon).", "a film's r²SCAN+rVV10 relaxation in VASP, with steps from PET-MAD, 8 runs (36 to 38 atoms): 513 to 1,146 s each on 16 vCPUs (AMD EPYC, Intel Xeon).", "relaxations with the learned potential PET-MAD, 7 runs (36 to 38 atoms): 27 to 84 s each on 8 vCPUs (AMD EPYC, Intel Xeon).", "a film's single points in VASP, in r²SCAN+rVV10, r²SCAN, PBEsol and the LDA, with Bader's charges by critic2, 2 runs (36 to 38 atoms): 642 to 808 s each on 16 vCPUs (AMD EPYC).", "a film's one-shot HSE06 single point in VASP, after one in r²SCAN+rVV10, 2 runs (36 to 38 atoms): 316 to 400 s each on 16 vCPUs (AMD EPYC).", "a film's HSE06 single point in VASP, after one in r²SCAN+rVV10, 2 runs (36 to 38 atoms): 1,228 to 1,781 s each on 32 vCPUs (AMD EPYC).", "a crystal's single points in VASP, in r²SCAN+rVV10, r²SCAN, PBEsol and the LDA, with Bader's charges by critic2 (12 atoms): 166 s on 8 vCPUs (AMD EPYC).", "a crystal's one-shot HSE06 single point in VASP, after one in r²SCAN+rVV10, 3 runs (12 atoms): 105 to 192 s each on 8 vCPUs (AMD EPYC).", "a crystal's HSE06 single point in VASP, after one in r²SCAN+rVV10 (12 atoms): 637 s on 16 vCPUs (AMD EPYC).", "a crystal's single points in VASP, in r²SCAN+rVV10, r²SCAN, PBEsol and the LDA, with Bader's charges by critic2, 2 runs (12 atoms): 176 to 228 s each on 16 vCPUs (AMD EPYC).", "a crystal's HSE06 single point in VASP, after one in r²SCAN+rVV10, 2 runs (12 atoms): 583 to 905 s each on 32 vCPUs (AMD EPYC).", "a molecule's r²SCAN+rVV10 relaxation in VASP, and its single points in the other functionals, 2 runs (3 to 4 atoms): 344 to 457 s each on 16 vCPUs (AMD EPYC, Intel Xeon).", "a crystal's r²SCAN+rVV10 relaxation in VASP, with steps from PET-MAD, 6 runs (12 atoms): 264 to 519 s each on 8 vCPUs (AMD EPYC)."]}